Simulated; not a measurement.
{"formula": "Rb3La2YSe6", "space_group": "C2/m", "property": "relaxed structure and formation energy", "method": {"name": "r²SCAN+rVV10", "program": "dft"}, "notes": ["A learned potential took the relaxation's first steps, and DFT finished it. No distortion of lower symmetry was looked for, except any that an order of spins or orbitals brings, so the crystal may be unstable against one.", "The hull is built from a list of measured and predicted phases of these elements, in the same method. Most of those were relaxed by a learned potential and then loosely by DFT, which in a few left the potential's cell as it was.", "In our tests the cohesive energies of 22 transition metals missed by 0.4 eV per atom on average, and a compound carries its elements' errors in proportion.", "A label such as Rb1 counts that element's sites, in the structure's order.", "The formation energy is relative to bcc Rb, double hcp La, hcp Y (ferromagnetic in r²SCAN+rVV10, unlike the real metal; the moments lower that metal by about 40 meV per Y atom) and trigonal Se.", "Our list of phases has no other structure of this formula, so none was compared.", "The gap in r²SCAN+rVV10 is typically 20 to 30% too narrow, by our tests."], "values": {"formation_energy_eV_per_atom": -2.067, "energy_above_hull_meV_per_atom": 6, "cohesive_energy_eV_per_atom": 4.69, "band_gap_eV": 2.48, "gap_is_direct": false, "least_direct_gap_eV": 2.74, "density_g_per_cm3": 4.67, "volume_Å3_per_atom": 32.48, "magnetic_order": "none", "dimensions_of_bonding": 3, "is_polar": false, "nearest_neighbours_Å": {"Y–Se": 2.91, "La–Se": 3.02, "Rb–Se": 3.41}, "neighbours": {"Rb1": "6 Se (4 at 3.41 and 2 at 3.51 Å) [RbSe₆ octahedron, angles 76 to 104°]", "Rb2": "6 Se (2 at 3.41, 2 at 3.43 and 2 at 3.49 Å) [RbSe₆ octahedron, angles 76 to 102°]", "La": "6 Se at 3.02 Å [LaSe₆ octahedron, angles 83 to 95°]", "Y": "6 Se at 2.91 Å [YSe₆ octahedron]", "Se1": "1 Y at 2.91 Å, 2 La at 3.02 Å and 3 Rb (2 at 3.43 and 1 at 3.51 Å)", "Se2": "1 Y at 2.91 Å, 2 La at 3.02 Å and 3 Rb (2 at 3.41 and 1 at 3.49 Å)"}, "lowest_mixture_of_other_formulas": [{"formula": "RbLaSe2", "space_group": "R-3m", "share_of_atoms": 0.667, "formation_energy_eV_per_atom": -2.088, "structure_is_from": "the Materials Project"}, {"formula": "RbYSe2", "space_group": "R-3m", "share_of_atoms": 0.333, "formation_energy_eV_per_atom": -2.043, "structure_is_by_analogy": true}], "energy_above_that_mixture_meV_per_atom": 6}, "structure": {"cell": {"a": 7.553, "b": 13.082, "c": 8.282, "beta": 107.72}, "sites": [["Rb", "2a", 0, 0, 0], ["Rb", "4g", 0, 0.3311, 0], ["La", "4h", 0, 0.1665, 0.5], ["Y", "2d", 0, 0.5, 0.5], ["Se", "4i", 0.246, 0, 0.7028], ["Se", "8j", 0.2283, 0.3391, 0.7021]], "relaxed_in": "r²SCAN+rVV10", "before_relaxation": {"source": "a calculated one from the Alexandria database", "space_group": "C2/m", "cell": {"a": 7.613, "b": 13.186, "c": 8.395, "beta": 107.62}, "sites": [["Rb", "2a", 0, 0, 0], ["Rb", "4g", 0, 0.332, 0], ["La", "4h", 0, 0.1665, 0.5], ["Y", "2d", 0, 0.5, 0.5], ["Se", "4i", 0.2443, 0, 0.6998], ["Se", "8j", 0.2278, 0.3387, 0.6996]]}}, "notes_on_the_results": {"notes": ["Through its 6 Se, La shares edges with 3 La and 3 Y. Through its 6 Se, Y shares edges with 6 La. That count leaves out Rb.", "No moments survive from a start with parallel spins.", "The band gap is indirect, from Γ to the zone-boundary point k = (0, 1, 0). The least direct gap lies at the zone-boundary point k = (0.5, 0.5, −0.5). Here k is in the reciprocal axes of the conventional cell."], "on_the_method": {"known_error": "On compounds with a large volume per atom in our tests, it missed measured formation enthalpies by 0.06 eV per atom and volumes by 1.7% on average. Its competing phases and elements may have used any of our builds. Put on one zero, their energies agreed within 0.13 meV per atom in nine of ten, but about one magnetic run in fifty ended in another state."}}, "run_times": {"relaxation_and_ground_state": ["The learned potential PET-MAD, first guess at the structure, which DFT may not use (12 atoms): 18 s on 4 vCPUs (AMD EPYC).", "r²SCAN+rVV10 single point (12 atoms, 3×3×3 k-mesh, spin-polarised): 23 s on 4 vCPUs (Intel Xeon).", "r²SCAN+rVV10 single point (12 atoms, 100 k-points): 18 s on 16 vCPUs (AMD EPYC).", "r²SCAN+rVV10 relaxation (12 atoms, 3×3×3 k-mesh, 5 steps): 11 s on 16 vCPUs (Intel Xeon).", "r²SCAN+rVV10 single point with band energies, 3 runs (12 atoms, 3×3×3 k-mesh): from 6 s (bands at 36 k-points) to 12 s (bands at 77 k-points) on 16 vCPUs (AMD EPYC), summing to 27 s.", "Together these used 18 vCPU-minutes."]}}